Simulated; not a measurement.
{"formula": "BaWO4", "space_group": "I4_1/a", "property": "how the gap and the moments change with volume and pressure", "method": {"name": "a calculation under pressure, starting from the crystal as relaxed in rev-vdW-DF2", "program": "VASP 6.6.1", "run_in": "rev-vdW-DF2", "as_run": ["VASP calculated the response to pressure, in rev-vdW-DF2."], "in_general": "The crystal is held at 2% less and more volume, or 1% if its gap is narrow, with its shape and atoms relaxed, in the ground state's own method and magnetic order. The gap is that method's own, and not a hybrid's. No slope counts where the two sides differ widely, as when another band edge or spin state takes over. Our DFT code or VASP gives each cell's forces, stress, moments and levels. Our DFT code relaxes the atoms, and our own scripts do so for VASP, whose stress they correct for its cutoff. They also choose the cells and take differences."}, "structure": {"origin_choice": 2, "cell": {"a": 5.635, "c": 12.69}, "sites": [["Ba", "4a", 0, 0.25, 0.125], ["W", "4b", 0, 0.25, 0.625], ["O", "16f", 0.1266, 0.0178, 0.704]], "relaxed_in": "rev-vdW-DF2", "starting_structure": "a calculated one from the Materials Project"}, "values": {"gap's_slope_with_the_logarithm_of_the_volume_in_eV": 0.17, "gap's_slope_with_pressure_in_meV_per_GPa": -2.8, "least_direct_gap's_slope_with_the_logarithm_of_the_volume_in_eV": -0.29, "growth_of_the_moments_for_1%_more_volume_in_%": null, "bulk_modulus_under_hydrostatic_pressure_in_GPa": 62}, "notes_on_the_results": {"notes": ["VASP calculated the response to pressure, in rev-vdW-DF2.", "Under pressure: with 2% less and more volume (steps of 0.02 in ln V), and the shape and atoms relaxed, the pressure changes by +1.29 and −1.18 GPa, which is a bulk modulus of 61.6 GPa. Each 1% of volume changes a by 0.27% and c by 0.46%.", "The rev-vdW-DF2 gap changes by −4 meV when squeezed and by +3 meV when stretched, so dE/d ln V is 0.17 eV and dE/dP is −2.8 meV per GPa.", "The least direct gap changes by +6 meV when squeezed and by −6 meV when stretched, so its dE/d ln V is −0.29 eV and its dE/dP is 4.7 meV per GPa."]}, "run_times": {"this_calculation": ["The learned potential PET-OMat, finite-difference Hessian to precondition DFT's relaxation, 7 runs (12 atoms): 9 to 11 s each on 4 vCPUs (AMD EPYC), summing to 71 s.", "VASP, rev-vdW-DF2 relaxation in a fixed cell, 7 runs (12 atoms, 200 k-points): from 2.3 min (1 step) to 6.4 min (4 steps) on 16 vCPUs, summing to 27 min.", "VASP, rev-vdW-DF2 single point with band energies, 3 runs (12 atoms, 4×4×4 k-mesh, bands at 44 k-points): 89 s to 1.8 min each on 16 vCPUs, summing to 4.9 min.", "Together these used 8.5 vCPU-hours."]}}